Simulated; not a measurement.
{"formula": "MnNiSb", "space_group": "F-43m", "property": "each d shell's own U and V, and the gap and moments with them", "method": {"name": "linear response for U and V in r²SCAN, starting from the crystal as relaxed in r²SCAN", "program": "dft", "settings": {"element": "Mn"}, "run_in": "r²SCAN+U+V", "in_general": "U, the repulsion within a d shell, and V, that with the ligands' p shells, come from their occupations' response to shifted levels, self-consistently in r²SCAN, on the ground state's structure and magnetic order. A U belongs to its functional and orbitals, here the 2+ ions'. Gaps missed measured ones by 0.4 eV on average in chlorides, bromides and chalcogenides, and 1 in oxides. MnF₂'s is over 3 eV too narrow. The DFT code calculates the states, their responses and each U and V. Our own scripts take means, gaps and orbitals' shares from its outputs, and the middle of any V that it gives only as a range."}, "caution": "Some of these results are doubtful; see the notes after them.", "structure": {"cell": {"a": 5.89}, "sites": [["Mn", "4a", 0, 0, 0], ["Ni", "4c", 0.25, 0.25, 0.25], ["Sb", "4b", 0.5, 0.5, 0.5]], "relaxed_in": "r²SCAN", "starting_structure": "a measured one from the Crystallography Open Database"}, "values": {"mean_U_by_linear_response_in_r²SCAN_in_eV": null, "mean_V_to_the_ligands_by_linear_response_in_r²SCAN_in_eV": null, "band_gap_by_r²SCAN+U+V_in_eV": null, "band_gap_by_r²SCAN+U_with_its_own_U_and_no_V_in_eV": null, "largest_moment_of_an_atom_by_r²SCAN+U+V_in_μB": null}, "notes_on_the_results": {"notes": ["Linear response in the DFT code, in r²SCAN, gives this crystal no U. With a first guess of U, 5.9 eV on Mn, the lowest state that was found in this cell has moments, and a gap of under 0.3 eV or none. In our tests the response of a magnetic metal seldom gave a sound U."], "on_the_method": {"caveats": ["In our tests the response of a magnetic metal seldom gave a sound U."]}}, "run_times": {"this_calculation": ["r²SCAN+U+V ground-state search (3 atoms, 4×4×4 k-mesh, spin-polarised): 8 s on 16 vCPUs (AMD EPYC)."]}}